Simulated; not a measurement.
{"formula": "AgCrO4", "space_group": "Cmcm", "property": "electronic permittivity and Born charges", "method": {"name": "HSE06 perturbation theory, with the ions held, on the structure from r²SCAN, in its magnetic order", "program": "dft", "known_error": "In our tests of HSE06 on 15 magnetic insulators, beside four in which it gave no value or didn't finish, the electronic permittivity was typically 6% from the measured one, and no crystal's mean error was much over 10%, except in two compounds of Eu, whose values were 20 and 51% too high, but no tested crystal had a moment on a 4d or 5d metal."}, "notes": ["HSE06, or a U, can also open a gap in a crystal that is really a metal, and an insulator's response then doesn't apply to it.", "The indices and the reflectance, at normal incidence, hold well below the gap and above the vibrations, and the polarisability is by Clausius and Mossotti's relation. A single permittivity is a mean over directions, and the single index and the reflectance follow from the mean electronic permittivity. The principal indices are listed lowest first, and the birefringence is their spread.", "Tensors have x along a and y in the plane of a and b, and a Born tensor is that of the atom at its site's listed position, with a row for each direction of the field. An element's sites are numbered in the structure's order.", "The remaining notes are on the crystal's structure and ground state.", "Without a U, r²SCAN can turn an insulating oxide or halide with moments into a metal.", "r²SCAN can give a metal moments that are too large, or that the real one lacks, and can choose the wrong order."], "caution": "Some of these results are doubtful; see the notes after them.", "values": {"electronic_permittivity": 6.4, "refractive_index": 2.53, "principal_refractive_indices": [2.364, 2.495, 2.717], "birefringence": 0.352, "reflectance_below_the_gap": 0.188, "electronic_polarisability_Å3_per_formula_unit": 12.9, "electronic_permittivity_tensor": [[5.59, 0, 0], [0, 6.23, 0], [0, 0, 7.38]], "born_charges_e": [{"site": "Ag", "mean": 2.73, "tensor": [[2.61, 0, 0], [0, 2.88, -0.6], [0, 1.5, 2.7]]}, {"site": "Cr", "mean": 4.92, "tensor": [[5.09, 0, 0], [0, 5.01, 0], [0, 0, 4.66]]}, {"site": "O1", "mean": -1.78, "tensor": [[-0.27, 0, 0], [0, -2.31, -1.89], [0, -2.21, -2.77]]}, {"site": "O2", "mean": -2.04, "tensor": [[-3.58, -1.78, 0], [-1.99, -1.64, 0], [0, 0, -0.91]]}]}, "structure": {"cell": {"a": 5.709, "b": 8.33, "c": 7.055}, "sites": [["Ag", "4a", 0, 0, 0], ["Cr", "4c", 0, 0.3509, 0.25], ["O", "8f", 0, 0.2419, 0.0561], ["O", "8g", 0.2381, 0.4646, 0.25]], "relaxed_in": "r²SCAN", "starting_structure": "a calculated one from the Materials Project"}, "ground_state": {"method": "r²SCAN", "program": "dft", "energy_above_hull_meV_per_atom": 53, "magnetic_order": "antiferromagnetic"}, "notes_on_the_results": {"notes": ["The crystal has no gap in r²SCAN, and a separate run found one of 1.19 eV in HSE06.", "Where the gap without exact exchange is narrow or closed, as it is here, HSE06's electronic permittivity can be far off.", "The structure's stability wasn't tested in HSE06. In PBEsol+U a vibration at Γ is imaginary, at 144i cm⁻¹."]}, "run_times": {"this_property": ["HSE06 single point (24 atoms, 24 k-points, spin-polarised): 70 s on 16 vCPUs (Intel Xeon).", "HSE06 DFPT permittivity and Born charges with their ground state (24 atoms, 24 k-points, further k-points of its own for the field's response, spin-polarised): 19 min on 32 vCPUs (Intel Xeon).", "Together these used 10 vCPU-hours."]}}